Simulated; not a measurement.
{"formula": "K2BiIO6", "space_group": "Fm-3m", "property": "orbital make-up of the electronic states", "method": {"name": "r²SCAN, with Löwdin's projections of the states", "program": "our DFT code", "known_error": "In our tests on 61 crystals, our DFT code and VASP agreed within 0.05 eV on a centre and 1 point on a share nine times in ten, but another choice of orbitals often changes a share by 10 to 60% of itself, and typically moves a centre by 0.1 eV, or by 0.3 for an early metal's d and 0.7 for a metal's p."}, "notes": ["Our DFT code projects the states on free atoms' orbitals, made orthogonal by Löwdin's method, and our own script averages over energy, so counts and shares are approximate.", "A shell's centre is the mean energy of the middle 80% of its filled states, over all its element's atoms, and its marks are the means around their 10% and 90% points. Its count includes its share of the bonds, so a formally empty shell has one too.", "What a shell has below the lowest energy that is counted, as in the 2s bands of N, O and F, is left out, so its count can be short.", "Energies are from the valence-band top, and states are counted down to −12 eV, or −17 for K 3p and Bi 6s. A shell may have gaps between its marks, so its centre is a mean and needn't be a level. Weight in a distant band can pull a mark far out, and the centre too.", "The shares of the highest filled and the lowest empty state are means over any states that are degenerate with them. Those within 0.3 eV can differ, since a flatter band nearby can outweigh that state.", "The rest of the states lies in shells that aren't named, such as most elements' outer s, or in no orbital, as between the atoms. Most metals' empty p shells aren't projected on, so their neighbours' counts and shares take in part of that weight.", "These states are calculated without spin–orbit coupling, which would split Bi 6p and I 5p.", "The remaining notes are on the crystal's structure and ground state.", "The gap in r²SCAN is typically 20 to 30% too narrow, by our tests.", "With spin–orbit coupling a gap in r²SCAN is usually too narrow, so it needn't be nearer the real one than the gap without."], "values": {"filled_shells": {"K 3p": {"electrons_per_atom": 6.0, "centre_eV": -11.64, "lower_mark_eV": -11.8, "upper_mark_eV": -11.5}, "Bi 6s": {"electrons_per_atom": 1.7, "centre_eV": -7.57, "lower_mark_eV": -11.5, "upper_mark_eV": -0.6}, "Bi 6p": {"electrons_per_atom": 1.2, "centre_eV": -4.74, "lower_mark_eV": -8.8, "upper_mark_eV": -1.9}, "I 5p": {"electrons_per_atom": 1.4, "centre_eV": -6.15, "lower_mark_eV": -8.0, "upper_mark_eV": -3.5}, "O 2p": {"electrons_per_atom": 5.1, "centre_eV": -2.21, "lower_mark_eV": -6.1, "upper_mark_eV": -0.5}}, "shares_within_0.3_eV_of_the_valence_band_top_percent": {"O 2p": 85, "Bi 6s": 11, "I 5p": 1, "the rest": 3}, "shares_within_0.3_eV_of_the_conduction_band_bottom_percent": {"Bi 6p": 33, "O 2p": 32, "I 5p": 1, "the rest": 33}, "shares_of_the_highest_filled_state_percent": {"O 2p": 70, "Bi 6s": 24, "the rest": 6}, "shares_of_the_lowest_empty_state_percent": {"Bi 6p": 35, "O 2p": 31, "the rest": 34}}, "structure": {"cell": {"a": 8.377}, "sites": [["K", "8c", 0.25, 0.25, 0.25], ["Bi", "4a", 0, 0, 0], ["I", "4b", 0.5, 0.5, 0.5], ["O", "24e", 0.2744, 0, 0]], "relaxed_in": "r²SCAN", "starting_structure": "a calculated one from the Alexandria database"}, "ground_state": {"method": "r²SCAN", "program": "our DFT code", "energy_above_hull_meV_per_atom": 0, "magnetic_order": "none"}, "notes_on_the_results": {"notes": ["The highest energy at which K 3p holds most of the states is −11.28 eV, with no empty range between that and the next filled states."]}, "run_times": {"this_property": ["Our DFT code, r²SCAN single point with density of states (10 atoms, 5×5×5 k-mesh, 12×12×12 k-mesh for the density of states): 6 s on 16 vCPUs (Intel Xeon)."]}}